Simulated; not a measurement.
{"formula": "KEuPO4", "space_group": "Pnma", "property": "Mössbauer parameters", "of": {"nucleus": "151Eu"}, "method": {"name": "r²SCAN", "program": "dft", "known_error": "In our tests its isomer shifts missed 26 measured ones by 1.3 mm/s on average, of a range of 14."}, "notes": ["The parameters are for atoms at rest. Velocities are for the γ ray of 21.54 keV. The coupling is eQVzz, for the ground level's tabulated quadrupole moment Q of +903 mb (Stone, IAEA, INDC(NDS)-0833, 2021).", "The isomer shift is against EuF₃, from the density at the nucleus by a straight line that is fitted to the measured shifts of 26 sites. It spreads the shifts of Eu(II) about half as widely again as they are measured. For Eu(III) it has held only in oxides and a fluoride. Beside Cl and Br, r²SCAN left that ion partly divalent, and its shift 4 mm/s too low. We haven't compared this nucleus's calculated couplings with measured ones.", "Spin–orbit coupling is left out, which can move the gradients at and beside Eu. In our tests it moved some heavy elements' by next to nothing, and Bi's in Bi₂Se₃ by over half.", "The gradients are those of the magnetic state, whose order, uneven filling of the orbitals or slight distortion can give a site a gradient or an asymmetry that the structure's symmetry forbids.", "Where the asymmetry is near 1, the signs and Vzz's axis say little.", "The line was fitted to shifts from −13.6 to +0.8 mm/s, so one outside that range may be further off.", "The remaining notes are on the crystal's structure and ground state.", "r²SCAN can make the volume of a compound of divalent Eu 5% too small.", "r²SCAN puts europium's filled 4f states too high, so the real gap may be much wider than r²SCAN's.", "r²SCAN can choose the wrong magnetic order, or give one to a crystal that really has none."], "caution": "The crystal's structure or ground state is in some doubt; see the notes after the results.", "structure": {"cell": {"a": 7.335, "b": 5.539, "c": 9.638}, "sites": [["K", "4c", 0.1564, 0.25, 0.0845], ["Eu", "4c", -0.0024, 0.25, 0.6954], ["P", "4c", 0.2274, 0.25, 0.4167], ["O", "4c", 0.0175, 0.25, 0.4236], ["O", "4c", 0.306, 0.25, 0.5661], ["O", "8d", 0.2078, 0.5212, 0.8393]], "relaxed_in": "r²SCAN", "starting_structure": "a calculated one from the Materials Project"}, "values": {"sites": {"Eu": {"isomer_shift_mm_per_s": -14.8, "quadrupole_coupling_mm_per_s": -13.56, "Vzz_1e21_V_per_m2": -10.8, "asymmetry": 0.87, "Vzz_axis": "at 44° to its shortest bond (to O)"}}}, "ground_state": {"method": "r²SCAN", "program": "dft", "energy_above_hull_meV_per_atom": 0, "magnetic_order": "ferromagnetic", "kind_of_order_is_decided_in_this_method": false}, "notes_on_the_results": {"notes": ["No hyperfine field is given, since in our tests at Eu and Gd its contact part was 3 to 8 times the whole measured field.", "The remaining notes are on the crystal's structure and ground state.", "Going by its formulas, the lowest mixture of competing phases holds more trivalent Eu than the crystal does. r²SCAN binds that ion too weakly, and so puts the crystal too low against that mixture.", "The magnetic order is undecided, since the lowest states are too close to rank with confidence.", "The gap depends on the order: in r²SCAN and on the same k-points, another state, with opposed spins and no net moment, has a gap that is 0.17 eV wider."]}, "run_times": {"this_property": ["r²SCAN single point with electric field gradients (28 atoms, 96 k-points, spin-polarised): 66 s on 16 vCPUs (AMD EPYC)."]}}